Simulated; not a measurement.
{"formula": "Ba8MgIn2", "space_group": "C2/m", "property": "magnetic ground state among collinear orders", "method": {"name": "r²SCAN", "program": "dft", "known_error": "On metals with no moment on V to Ni or in an f shell in our tests, it told rightly whether a magnet has a net moment or is an antiferromagnet in 4 of 7, gave moments to 7 of 18 that have no magnetic order, and made weak magnets' moments several times too large. Its competing phases and elements may have used any of our builds. Put on one zero, their energies agreed within 0.13 meV per atom in nine of ten, but about one magnetic run in fifty ended in another state."}, "notes": ["The moments are spins alone, and a site's is that within a sphere whose radius is about 0.4 of its atom's shortest bond.", "A label such as Ba1 counts that element's sites, in the structure's order.", "The polarisation is averaged over about 0.1 eV."], "caution": "Some of these results are doubtful; see the notes after them.", "values": {"magnetic_order": "ferrimagnetic", "kind_of_order_is_decided_in_this_method": false, "net_moment_μB_per_formula_unit": 1.03, "magnetisation_T": 0.023, "site_moments_μB": {"Ba1": 0.08, "Ba3": 0.03, "Ba4": 0.04, "Mg": -0.15, "In": -0.05}, "spin_polarisation_at_fermi_level_percent": 27, "list_of_orders": [{"order": "parallel spins on Mg with Ba1 opposed", "energy_meV_per_magnetic_atom": 0}, {"order": "no moments", "energy_meV_per_magnetic_atom": 23}]}, "structure": {"cell": {"a": 21.628, "b": 6.084, "c": 8.626, "beta": 109.41}, "sites": [["Ba", "4i", 0.102, 0, 0.4555], ["Ba", "4i", 0.1698, 0, 0.9588], ["Ba", "4i", 0.301, 0, 0.6986], ["Ba", "4i", 0.4687, 0, 0.2185], ["Mg", "2a", 0, 0, 0], ["In", "4i", 0.3158, 0, 0.303]], "relaxed_in": "r²SCAN", "starting_structure": "a calculated one from the Alexandria database"}, "ground_state": {"method": "r²SCAN", "program": "dft", "energy_above_hull_meV_per_atom": 9}, "notes_on_the_results": {"notes": ["By their coarse meshes of k-points, the list's energies can be several meV off.", "The magnetic order is undecided, since a rougher run with opposed spins, which are slight within the atomic spheres, ended near or below parallel spins and wasn't followed up. The values are for the lowest of the other states. Spins are opposed in all of the Ba1–Mg pairs at 3.81 Å and in none of the Ba1–Ba1 pairs at 4.72 Å. DFT often gives a metal weak moments that the real one lacks, so this one's may not be real.", "No state is clearly lower than this one, of those found from seven collinear starts. The list's distances and energies, per magnetic atom, are from rougher runs with fewer k-points, on the structure relaxed from parallel spins. With the two compared states relaxed and with the full k-points, the best other state whose large spins aren't parallel lies 21 meV per magnetic atom higher. One rougher run, whose opposed spins are slight within the atomic spheres, ended 0.7 meV per magnetic atom below parallel spins, and isn't counted among the other states. So parallel spins may lead by less or not at all. The atoms that count as magnetic here are 1/4 of the Ba and all of the Mg."]}}